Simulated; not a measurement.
{"subject": "A step of wet etching: the Ge–Ge bond of GeH(GeH₃)(OH)–GeH₃, attacked in water by OH⁻ with N(CH₃)₄⁺, with 3 further water molecules", "context": "The cluster is a free molecule that stands for one site of germanium, with no lattice to hold it. The etchant is met in concentrated TMAH. Clusters and etchants are crossed systematically, so this needn't be a workable etch, and one step's rate isn't a film's etch rate.", "cluster_smiles": "[OH][GeH:1]([GeH3])[GeH3:2]", "etchant_smiles": "[OH-:3].C[N+](C)(C)C", "numbered_atoms": "1 is the centre, 2 leaves it, and 3 or an atom like it attacks. Protons on N, O, S and halogens are free to move, so the names are of the starting forms.", "total_charge": 0, "method": {"search": "A learned potential (OrbMol-v2), with a correction for the solvent that we fitted to DFT, searched at random for the complexes, intermediates and saddles, with protons passing directly or by way of the other molecules. It kept only paths on which the named etchant breaks the named bond, though a water may bind the centre too, and which leave the cluster's other bonds whole. So an attack by another of the molecules, on another bond or on a capping group may be faster. Most of that search ran on a quicker network that we taught to copy the potential, which then refined the lowest. All structures are closed shells, so no path by way of radicals, or of the solid's own electrons and holes, was searched.", "structures_and_vibrations": "B3LYP-D4 in PySCF, in a C-PCM continuum of water with SMD's radii (but at least 2 Å for metals), then converged the lowest candidates, followed each saddle downhill to both its ends by relaxations in short steps, and gave the vibrations, by differences of its forces. Its basis is def2-SVP on H to F, and def2-TZVP on heavier atoms without the main groups' f functions, with diffuse functions on N, chalcogens and halogens. Every structure, vibration and energy here is from DFT or beyond. ", "energies": "Final energies are single points by PySCF, in the def2-TZVPD basis with density fitting, in SMD's continuum of water at 25 °C, with SMD18's radii for Br and I and at least 2 Å for each metal. Elements past Kr have def2's scalar-relativistic core potentials, and there is no other relativity, no spin–orbit coupling and no counterpoise correction. The second continuum is C-PCM, with 1.2 times the van der Waals radii (1.32 Å for H, and at least 2.4 Å for metals) and no surface tensions. The values in a vacuum are on the same structures. There most ions with two or more negative charges don't bind their last electrons, which only the basis holds in. CCSD(T) is a composite estimate of its basis limit in a vacuum, with ωB97M-V's solvation energy added: Hartree–Fock in quadruple zeta, MP2's correlation extrapolated from triple and quadruple zeta (both by PySCF), and Psi4's DLPNO-CCSD(T) less its local MP2 in triple zeta, with its normal cut-offs, but for a tight one on pairs and looser ones on triples. The bases are jun-cc-pV(n+d)Z for H, B to F and Al to Cl, cc-pwCVnZ for the d block, and aug-cc-pwCVnZ less its highest diffuse shell for the heavier p block, with core potentials from Cu on. The d block's outer cores and the heavier p block's d shells are correlated, and other cores are frozen. On 14 small reactions of ours, the local approximation was 0.014 eV (0.6% of their mean size) from canonical CCSD(T) on average, and at most 0.04 eV (3%), and bound every complex a little too weakly.", "charges_and_bond_orders": "Charges, Wiberg's bond orders (both in intrinsic atomic orbitals) and frontier levels are ωB97M-V's in SMD. Atoms are numbered by their lines in that point's own structure, and angles are in degrees.", "free_energies": "A free energy adds to each method's energy the zero-point and thermal terms of a rigid rotor and harmonic oscillator, with Grimme's free-rotor entropy for soft modes, at 1 mol/L. Each state is the lowest arrangement that was found for it, with no symmetry number or entropy of conformers, so values are for one bond. Changes of conformer and of hydrogen bonds, the moves of protons away from an intermediate's centre or within the reactants' and products' complexes, and a metal's uptake of water are all taken to be fast.", "barriers_and_rates": "The barrier is the largest rise in free energy along the path, from the separate reactants, their complex, or any intermediate that is reached before that rise's top. B3LYP-D4, with estimated thermal terms, judges which minima off the path are so reached. But where such a minimum seemed deep enough to raise the barrier, and its way in lay within about 30 kJ/mol of that top, ωB97M-V at 25 °C settles it for all methods. Every method's barrier is along the path that is lowest by ωB97M-V, which needn't be its own lowest. Rates are Eyring's, with no tunnelling or recrossing. The continuum is that of pure water at 25 °C at every temperature, which is a rough stand-in for a hot or concentrated bath, and its own entropy is counted in the energy. Bringing molecules together costs a gas's entropy here, so a barrier from the separate reactants probably grows too fast with temperature, by roughly 15 kJ/mol in 100 K, and these rates give no reliable activation energy."}, "known_errors": "These calculations missed their check against measurements, in every method. On 31 measured rates of molecules in water, ωB97M-V's barriers are 13 kJ/mol (17%) off on average, which is over a hundredfold in rate. It orders 49 of 53 clearly different pairs of molecules' rates rightly, but its differences are about as far off as the measured ones are large. Against 19 etch rates of Si, Ge and their compounds, each taken as one site's barrier, it's 27 kJ/mol (30%) off, and orders only 16 of 21 clear pairs rightly, so it doesn't predict selectivities. Its 22 activation energies are 30 kJ/mol (51%) too low on average. No molecule tested an oxidation, fluoride's attack on Si, or any bond of Si or Ge but Si–O, and nothing tested HfO₂, ZrO₂, a low-k film or any III–V compound but AlN. For bonds of Ge, ωB97M-V rightly makes SiGe slower than Si in TMAH, but with a barrier 40 kJ/mol (46%) too high. That of Ge in H₂O₂ is 57 (83%) too high, which wrongly makes it slower than Si there, though it really etches far faster. Water's own path also runs in such a bath, so a barrier above water's doesn't mean that this etchant slows the step. In our own tests, three new searches in place of the one, with an earlier and less thorough way of following them up, moved 102 barriers by 4 kJ/mol (6%) on average, 13 of them by over 10, and by at most 26. Converging and vibrating the structures again in a triple-zeta basis on every atom moved 21 smaller cases' barriers by 1.2 kJ/mol (1.4%) on average, and by at most 4. The forces leave out the grid's response. Adding it, on a finer grid, moved 34 structures' free energies by 0.3 kJ/mol on average (0.4% of a typical barrier), and by at most 3.", "separate_reactants": {"about": "The zero of every level is the cluster alone at 1 mol/L, and the etchant together with its waters at 1 mol/L, each in the continuum. That leaves out the coming together of C₄H₁₂N⁺ and OH⁻ from a dilute bath, whose free energy is +6 kJ/mol by ωB97M-V at 1 mol/L, from three waters round each.", "cluster": {"centre": "Ge2", "centre's_charge": 0.59, "centre's_neighbours": [{"atoms": "Ge2–Ge4", "group": "GeH₃, which leaves", "length_ang": 2.443, "bond_order": 0.96, "charge": 0.25}, {"atoms": "Ge2–O1", "group": "OH", "length_ang": 1.845, "bond_order": 0.73, "charge": -0.89, "hydrogen_bonds_accepted": 0, "angle_from_the_leaving_atom": 108}, {"atoms": "Ge2–Ge3", "group": "GeH₃", "length_ang": 2.444, "bond_order": 0.96, "charge": 0.25, "angle_from_the_leaving_atom": 114}, {"atoms": "Ge2–H6", "group": "H", "length_ang": 1.544, "bond_order": 0.95, "charge": -0.09, "angle_from_the_leaving_atom": 112}], "highest_filled_eV": -9.004, "lowest_empty_eV": 1.026}, "etchant_with_its_waters": {"molecules": "C₄H₁₂N⁺ + OH⁻ + 3 H₂O", "highest_filled_eV": -9.823}}, "mechanism": "associative: the centre takes a new group, and the bond breaks afterwards", "lowest_path_found": [{"point": "the reactants' complex", "molecules": "C₄H₁₂N⁺ + Ge₃H₇O⁻ + 4 H₂O", "free_energy_at_25_C_kJ_per_mol": {"ωB97M-V": 8.5, "PBE0-D3(BJ)": 3.4, "r²SCAN-D4": 3.1, "LC-ωPBE-D3(BJ)": 7.6, "ωB97M-V in C-PCM": 4.5}, "energy_without_thermal_terms_by_ωB97M-V_kJ_per_mol": -58.0, "centre": "Ge2", "centre's_charge": 0.57, "centre's_neighbours": [{"atoms": "Ge2–Ge4", "group": "GeH₃, which leaves", "length_ang": 2.449, "bond_order": 0.95, "charge": 0.22}, {"atoms": "Ge2–O1", "group": "O", "length_ang": 1.782, "bond_order": 0.87, "charge": -0.95, "hydrogen_bonds_accepted": 3, "angle_from_the_leaving_atom": 110}, {"atoms": "Ge2–Ge3", "group": "GeH₃", "length_ang": 2.454, "bond_order": 0.94, "charge": 0.22, "angle_from_the_leaving_atom": 111}, {"atoms": "Ge2–H15", "group": "H", "length_ang": 1.559, "bond_order": 0.91, "charge": -0.12, "angle_from_the_leaving_atom": 108}]}, {"point": "saddle 1", "what": "Between the two ends of its descents, Ge2–O5 forms and H37 moves from O5 to O12.", "unstable_mode_per_cm": "870i", "that_mode_mostly_changes": ["O12–H37", "O5–H37"], "free_energy_at_25_C_kJ_per_mol": {"ωB97M-V": 32.7, "PBE0-D3(BJ)": 34.5, "r²SCAN-D4": 32.6, "LC-ωPBE-D3(BJ)": 33.0, "ωB97M-V in C-PCM": 30.4}, "energy_without_thermal_terms_by_ωB97M-V_kJ_per_mol": -23.2, "centre": "Ge2", "centre's_charge": 0.56, "centre's_neighbours": [{"atoms": "Ge2–Ge4", "group": "GeH₃, which leaves", "length_ang": 2.431, "bond_order": 0.98, "charge": 0.27}, {"atoms": "Ge2–O1", "group": "OH", "length_ang": 1.881, "bond_order": 0.65, "charge": -0.93, "hydrogen_bonds_accepted": 0, "angle_from_the_leaving_atom": 100}, {"atoms": "Ge2–Ge3", "group": "GeH₃", "length_ang": 2.44, "bond_order": 0.96, "charge": 0.24, "angle_from_the_leaving_atom": 120}, {"atoms": "Ge2–O5", "group": "OH₂", "length_ang": 2.74, "bond_order": 0.11, "charge": -0.85, "hydrogen_bonds_accepted": 1, "angle_from_the_leaving_atom": 78}, {"atoms": "Ge2–H15", "group": "H", "length_ang": 1.546, "bond_order": 0.93, "charge": -0.1, "angle_from_the_leaving_atom": 114}], "other_changing_bonds": [{"atoms": "O5–H37", "length_ang": 1.196, "bond_order": 0.45}, {"atoms": "O12–H37", "length_ang": 1.235, "bond_order": 0.42}], "other_imaginary_modes_counted_as_real_per_cm": ["12i"]}, {"point": "intermediate 1", "what": "an adduct", "molecules": "Ge₃H₉O₂⁻ + C₄H₁₂N⁺ + 3 H₂O", "free_energy_at_25_C_kJ_per_mol": {"ωB97M-V": 21.9, "PBE0-D3(BJ)": 27.2, "r²SCAN-D4": 26.6, "LC-ωPBE-D3(BJ)": 24.7, "ωB97M-V in C-PCM": 25.9}, "energy_without_thermal_terms_by_ωB97M-V_kJ_per_mol": -43.2, "centre": "Ge2", "centre's_charge": 0.57, "centre's_neighbours": [{"atoms": "Ge2–Ge4", "group": "GeH₃, which leaves", "length_ang": 2.442, "bond_order": 0.95, "charge": 0.23}, {"atoms": "Ge2–O1", "group": "OH", "length_ang": 2.025, "bond_order": 0.46, "charge": -0.92, "hydrogen_bonds_accepted": 1, "angle_from_the_leaving_atom": 96}, {"atoms": "Ge2–Ge3", "group": "GeH₃", "length_ang": 2.436, "bond_order": 0.96, "charge": 0.24, "angle_from_the_leaving_atom": 125}, {"atoms": "Ge2–O11", "group": "OH", "length_ang": 2.146, "bond_order": 0.36, "charge": -0.87, "hydrogen_bonds_accepted": 2, "angle_from_the_leaving_atom": 88}, {"atoms": "Ge2–H15", "group": "H", "length_ang": 1.547, "bond_order": 0.93, "charge": -0.11, "angle_from_the_leaving_atom": 116}]}, {"point": "saddle 2", "what": "Between the two ends of its descents, Ge2–Ge4 breaks.", "unstable_mode_per_cm": "28i", "that_mode_mostly_changes": ["Ge2–Ge4"], "free_energy_at_25_C_kJ_per_mol": {"ωB97M-V": 56.4, "PBE0-D3(BJ)": 66.0, "r²SCAN-D4": 67.3, "LC-ωPBE-D3(BJ)": 74.7, "ωB97M-V in C-PCM": 53.2}, "energy_without_thermal_terms_by_ωB97M-V_kJ_per_mol": -6.0, "centre": "Ge2", "centre's_charge": 1.01, "centre's_neighbours": [{"atoms": "Ge2–Ge4", "group": "GeH₃, which leaves", "length_ang": 3.628, "bond_order": 0.09, "charge": -0.41}, {"atoms": "Ge2–O1", "group": "OH", "length_ang": 1.827, "bond_order": 0.71, "charge": -0.85, "hydrogen_bonds_accepted": 1, "angle_from_the_leaving_atom": 70}, {"atoms": "Ge2–Ge3", "group": "GeH₃", "length_ang": 2.435, "bond_order": 0.94, "charge": 0.26, "angle_from_the_leaving_atom": 84}, {"atoms": "Ge2–O5", "group": "OH", "length_ang": 1.845, "bond_order": 0.69, "charge": -0.81, "hydrogen_bonds_accepted": 2, "angle_from_the_leaving_atom": 169}, {"atoms": "Ge2–H15", "group": "H", "length_ang": 1.539, "bond_order": 0.9, "charge": -0.1, "angle_from_the_leaving_atom": 77}]}, {"point": "intermediate 2", "what": "an intermediate with the bond broken and a new group on the centre", "molecules": "C₄H₁₂N⁺ + Ge₂H₆O₂ + GeH₃⁻ + 3 H₂O", "free_energy_at_25_C_kJ_per_mol": {"ωB97M-V": 40.3, "PBE0-D3(BJ)": 48.4, "r²SCAN-D4": 46.3, "LC-ωPBE-D3(BJ)": 57.8, "ωB97M-V in C-PCM": 28.7}, "energy_without_thermal_terms_by_ωB97M-V_kJ_per_mol": -20.2, "centre": "Ge2", "centre's_charge": 1.02, "centre's_neighbours": [{"atoms": "Ge2–Ge4", "group": "GeH₃, which leaves", "length_ang": 4.386, "bond_order": 0, "charge": -0.41}, {"atoms": "Ge2–O1", "group": "OH", "length_ang": 1.816, "bond_order": 0.74, "charge": -0.86, "hydrogen_bonds_accepted": 1, "angle_from_the_leaving_atom": 105}, {"atoms": "Ge2–Ge3", "group": "GeH₃", "length_ang": 2.434, "bond_order": 0.95, "charge": 0.26, "angle_from_the_leaving_atom": 70}, {"atoms": "Ge2–O13", "group": "OH", "length_ang": 1.82, "bond_order": 0.75, "charge": -0.85, "hydrogen_bonds_accepted": 1, "angle_from_the_leaving_atom": 45}, {"atoms": "Ge2–H15", "group": "H", "length_ang": 1.541, "bond_order": 0.91, "charge": -0.11, "angle_from_the_leaving_atom": 140}], "imaginary_modes_counted_as_real_per_cm": ["34i"]}, {"point": "saddle 3", "what": "Between the two ends of its descents, H39 moves from O13 to Ge4.", "unstable_mode_per_cm": "1394i", "that_mode_mostly_changes": ["O13–H39", "Ge4–H39"], "free_energy_at_25_C_kJ_per_mol": {"ωB97M-V": 67.1, "PBE0-D3(BJ)": 66.3, "r²SCAN-D4": 55.8, "LC-ωPBE-D3(BJ)": 73.9, "ωB97M-V in C-PCM": 51.1}, "energy_without_thermal_terms_by_ωB97M-V_kJ_per_mol": 22.5, "centre": "Ge2", "centre's_charge": 1.01, "centre's_neighbours": [{"atoms": "Ge2–Ge4", "group": "GeH₄, which leaves", "length_ang": 4.189, "bond_order": 0, "charge": -0.06}, {"atoms": "Ge2–O1", "group": "OH", "length_ang": 1.823, "bond_order": 0.74, "charge": -0.91, "hydrogen_bonds_accepted": 0, "angle_from_the_leaving_atom": 111}, {"atoms": "Ge2–Ge3", "group": "GeH₃", "length_ang": 2.438, "bond_order": 0.94, "charge": 0.23, "angle_from_the_leaving_atom": 72}, {"atoms": "Ge2–O13", "group": "O", "length_ang": 1.785, "bond_order": 0.83, "charge": -0.91, "hydrogen_bonds_accepted": 3, "angle_from_the_leaving_atom": 42}, {"atoms": "Ge2–H15", "group": "H", "length_ang": 1.55, "bond_order": 0.89, "charge": -0.13, "angle_from_the_leaving_atom": 138}], "other_changing_bonds": [{"atoms": "Ge4–H39", "length_ang": 1.783, "bond_order": 0.62}, {"atoms": "O13–H39", "length_ang": 1.317, "bond_order": 0.33}], "other_imaginary_modes_counted_as_real_per_cm": ["5i"]}, {"point": "the products' complex", "molecules": "C₄H₁₂N⁺ + Ge₂H₅O₂⁻ + GeH₄ + 3 H₂O", "free_energy_at_25_C_kJ_per_mol": {"ωB97M-V": 1.3, "PBE0-D3(BJ)": 13.4, "r²SCAN-D4": 4.8, "LC-ωPBE-D3(BJ)": 1.0, "ωB97M-V in C-PCM": 3.1}, "energy_without_thermal_terms_by_ωB97M-V_kJ_per_mol": -45.1, "centre": "Ge2", "centre's_charge": 1.02, "centre's_neighbours": [{"atoms": "Ge2–Ge4", "group": "GeH₄, which leaves", "length_ang": 4.761, "bond_order": 0, "charge": 0.38}, {"atoms": "Ge2–O1", "group": "O", "length_ang": 1.759, "bond_order": 0.92, "charge": -0.97, "hydrogen_bonds_accepted": 3}, {"atoms": "Ge2–Ge3", "group": "GeH₃", "length_ang": 2.446, "bond_order": 0.92, "charge": 0.19}, {"atoms": "Ge2–O12", "group": "OH", "length_ang": 1.847, "bond_order": 0.7, "charge": -0.91, "hydrogen_bonds_accepted": 0}, {"atoms": "Ge2–H15", "group": "H", "length_ang": 1.546, "bond_order": 0.89, "charge": -0.13}]}], "barrier": {"at_25_C_kJ_per_mol": {"ωB97M-V": 67.1, "PBE0-D3(BJ)": 66.3, "r²SCAN-D4": 67.3, "LC-ωPBE-D3(BJ)": 74.7, "ωB97M-V in C-PCM": 53.2}, "range_over_the_methods_kJ_per_mol": 21.5, "that_range_as_percent_of_ωB97M-V's_barrier": 32, "by_ωB97M-V_it_runs": "from the separate reactants to saddle 3", "its_parts_by_ωB97M-V_kJ_per_mol": {"energy_in_a_vacuum": -74.1, "the_continuum": 96.5, "zero_point_energy": -7.2, "thermal_enthalpy": 1.7, "minus_T_times_entropy": 50.2}, "the_same_rise_by_the_structures'_B3LYP-D4_kJ_per_mol": 74.3}, "rates": [{"celsius": 25, "barrier_by_ωB97M-V_kJ_per_mol": 67.1, "log10_of_the_rate_per_second_with_1_mol_per_L_of_etchant_with_its_parts_together": {"ωB97M-V": 1.0, "PBE0-D3(BJ)": 1.2, "r²SCAN-D4": 1.0, "LC-ωPBE-D3(BJ)": -0.3, "ωB97M-V in C-PCM": 3.5}}, {"celsius": 80, "barrier_by_ωB97M-V_kJ_per_mol": 77.2, "log10_of_the_rate_per_second_with_1_mol_per_L_of_etchant_with_its_parts_together": {"ωB97M-V": 1.5, "PBE0-D3(BJ)": 1.6, "r²SCAN-D4": 1.4, "LC-ωPBE-D3(BJ)": 0.3, "ωB97M-V in C-PCM": 3.5}}], "net_reaction": {"about": "That bond's reaction with the neutral reagent, between separate molecules in the continuum with no explicit water, each at 1 mol/L but for water, which is pure. Against eight measured equilibria, ωB97M-V's net reactions are 28 kJ/mol (109%) too favourable for the four in which HF replaces a borate's OH, and 6 (47%) off on average for the rest.", "smiles": "O + [OH][GeH]([GeH3])[GeH3] >> [GeH4] + [OH][GeH]([OH])[GeH3]", "free_energy_at_25_C_kJ_per_mol": {"ωB97M-V": -18.9, "PBE0-D3(BJ)": -6.4, "r²SCAN-D4": -17.4, "LC-ωPBE-D3(BJ)": -14.8, "CCSD(T)": -12.7, "ωB97M-V in C-PCM": -18.7}, "energy_without_thermal_terms_by_ωB97M-V_kJ_per_mol": -0.6}, "starts_in_the_search": 9067, "doubts": ["Some of these results are doubtful; see the notes after them."], "series": ["Ge(GeH₃)–GeH₃, with H or OH on the centre, in which what changes is the number of OH groups on the centre", "GeH(GeH₃)(OH)–GeH₃ with each etchant"], "structures_ang": {"the separate cluster": ["O 2.057 -0.289 0.924", "Ge 0.764 0.193 -0.300", "Ge -0.419 -1.825 -1.007", "Ge -0.672 1.883 0.724", "H 1.656 -0.690 1.712", "H 1.636 0.779 -1.431", "H -1.472 -1.474 -2.078", "H 0.562 -2.861 -1.594", "H -1.140 -2.458 0.201", "H -1.389 1.284 1.951", "H 0.155 3.101 1.184", "H -1.737 2.357 -0.285"], "the reactants' complex": ["O 0.672 1.478 -1.125", "Ge 1.352 2.174 0.369", "Ge -0.273 2.102 2.207", "Ge 3.409 0.997 0.989", "O -1.936 3.279 -3.154", "C 0.431 -1.702 0.938", "N -0.890 -2.360 0.677", "C -1.101 -2.480 -0.803", "C -0.902 -3.724 1.297", "C -1.986 -1.529 1.272", "O -1.910 1.258 -1.227", "O 1.963 -0.542 -2.168", "O 0.864 3.080 -3.171", "H -2.057 2.587 -2.463", "H 1.702 3.669 0.098", "H -0.009 3.250 3.210", "H -1.726 2.259 1.699", "H -0.202 0.779 2.998", "H 4.035 1.614 2.261", "H 4.471 1.070 -0.133", "H 3.145 -0.495 1.281", "H -0.957 3.318 -3.245", "H 0.422 -0.712 0.471", "H 0.570 -1.611 2.021", "H 1.222 -2.321 0.500", "H -2.068 -2.966 -0.977", "H -1.094 -1.475 -1.238", "H -0.287 -3.084 -1.222", "H -1.875 -4.188 1.098", "H -0.743 -3.615 2.377", "H -0.095 -4.317 0.850", "H -2.945 -2.019 1.066", "H -1.817 -1.453 2.352", "H -1.956 -0.535 0.812", "H -2.242 1.514 -0.354", "H -0.895 1.327 -1.145", "H 2.081 -1.193 -1.461", "H 1.466 0.224 -1.731", "H 1.330 3.873 -2.869", "H 0.829 2.469 -2.356"], "saddle 1": ["O -3.755 -0.310 0.011", "Ge -2.459 0.032 -1.309", "Ge -0.905 -1.841 -1.137", "Ge -1.761 2.264 -0.646", "O -0.610 0.649 -3.234", "C 0.804 -1.513 2.817", "N 0.607 -0.027 2.803", "C -0.832 0.282 2.521", "C 1.469 0.580 1.737", "C 0.986 0.542 4.137", "O 0.439 -1.195 -4.928", "O 1.614 1.071 -2.353", "O 2.770 -1.093 -3.293", "H -4.123 -1.200 -0.092", "H -3.292 0.002 -2.611", "H 0.535 -1.372 -0.871", "H -1.330 -2.760 0.031", "H -0.913 -2.682 -2.430", "H -2.011 3.267 -1.792", "H -0.267 2.303 -0.285", "H -2.565 2.735 0.588", "H -0.926 1.463 -3.651", "H 0.169 -1.940 3.602", "H 1.861 -1.721 3.024", "H 0.520 -1.910 1.836", "H -1.446 -0.163 3.312", "H -0.959 1.371 2.502", "H -1.096 -0.146 1.549", "H 1.181 0.152 0.770", "H 2.516 0.346 1.963", "H 1.310 1.665 1.736", "H 0.348 0.087 4.903", "H 2.040 0.308 4.328", "H 0.834 1.627 4.108", "H -0.030 -0.516 -4.373", "H 1.305 -1.274 -4.475", "H 0.469 0.892 -2.778", "H 1.546 1.082 -1.387", "H 2.379 -0.250 -2.889", "H 3.579 -0.808 -3.743"], "intermediate 1": ["O -2.267 -2.261 -1.757", "Ge -2.329 -1.579 0.149", "Ge -0.279 -2.803 0.633", "Ge -2.449 0.788 -0.439", "O -2.281 -3.161 3.746", "C 1.788 2.595 0.408", "N 2.151 1.608 -0.660", "C 3.633 1.634 -0.882", "C 1.448 1.971 -1.933", "C 1.734 0.233 -0.233", "O -2.352 -0.990 2.213", "O -0.340 -1.031 -3.113", "O -0.354 0.594 2.945", "H -3.114 -2.084 -2.193", "H -3.682 -2.283 0.407", "H -0.625 -4.230 1.124", "H 0.604 -2.954 -0.624", "H 0.568 -2.134 1.733", "H -3.810 1.368 0.018", "H -1.356 1.619 0.263", "H -2.325 1.047 -1.959", "H -1.918 -3.855 3.176", "H 2.295 2.306 1.336", "H 2.114 3.591 0.087", "H 0.700 2.573 0.544", "H 3.921 2.644 -1.197", "H 4.130 1.371 0.059", "H 3.881 0.904 -1.662", "H 1.732 1.248 -2.706", "H 0.367 1.934 -1.756", "H 1.754 2.983 -2.224", "H 1.999 -0.475 -1.026", "H 0.651 0.232 -0.070", "H 2.257 -0.017 0.697", "H -3.194 -0.550 2.403", "H -2.309 -2.344 3.159", "H -0.423 -0.100 -2.863", "H -1.078 -1.488 -2.608", "H -1.116 0.003 2.658", "H -0.126 1.093 2.148"], "saddle 2": ["O -0.331 1.777 1.013", "Ge -0.622 0.815 2.538", "Ge -0.714 -1.595 2.197", "Ge 2.823 0.425 1.468", "O -2.385 1.264 2.844", "C 2.772 -0.613 -2.554", "N 1.323 -0.236 -2.616", "C 0.560 -1.005 -1.578", "C 0.781 -0.557 -3.976", "C 1.179 1.233 -2.353", "O -4.028 0.063 0.990", "O -2.296 1.264 -0.913", "O -3.596 -0.302 4.806", "H 0.608 1.590 0.784", "H 0.183 1.437 3.694", "H -1.153 -1.868 0.750", "H -1.750 -2.192 3.169", "H 0.664 -2.219 2.461", "H 3.511 0.355 2.916", "H 3.218 -1.073 1.067", "H 4.100 1.083 0.755", "H -2.516 2.214 2.998", "H 2.860 -1.689 -2.746", "H 3.152 -0.373 -1.555", "H 3.313 -0.042 -3.317", "H -0.495 -0.717 -1.636", "H 0.680 -2.076 -1.781", "H 0.967 -0.753 -0.592", "H -0.278 -0.277 -4.003", "H 0.896 -1.633 -4.151", "H 1.348 0.015 -4.720", "H 1.573 1.444 -1.351", "H 1.748 1.779 -3.114", "H 0.116 1.494 -2.407", "H -3.494 0.493 1.701", "H -3.825 -0.881 1.072", "H -1.557 1.453 -0.292", "H -2.956 0.809 -0.347", "H -3.171 0.271 4.127", "H -3.208 -1.176 4.649"], "intermediate 2": ["O 1.094 -0.540 -1.843", "Ge -0.415 -1.314 -2.493", "Ge -1.819 0.520 -3.263", "Ge -3.520 -0.487 0.492", "O 0.575 -3.634 0.420", "C 0.420 -0.342 1.735", "N 0.666 1.135 1.667", "C 2.085 1.383 1.252", "C 0.424 1.747 3.013", "C -0.263 1.751 0.664", "O 1.673 2.039 -2.487", "O 2.748 -2.340 -0.615", "O -1.166 -2.253 -1.129", "H 1.739 -1.188 -1.463", "H 0.016 -2.419 -3.477", "H -1.269 1.037 -4.605", "H -1.797 1.651 -2.224", "H -3.257 0.012 -3.457", "H -3.835 1.020 0.050", "H -3.307 -0.117 2.037", "H -5.063 -0.889 0.671", "H -0.110 -3.129 -0.094", "H 0.606 -0.768 0.745", "H 1.104 -0.775 2.474", "H -0.622 -0.508 2.029", "H 2.250 2.466 1.206", "H 2.243 0.931 0.267", "H 2.749 0.925 1.995", "H 1.113 1.290 3.733", "H -0.616 1.552 3.301", "H 0.605 2.826 2.943", "H -0.050 2.825 0.608", "H -0.094 1.274 -0.306", "H -1.294 1.582 0.995", "H 1.108 2.569 -1.906", "H 1.475 1.104 -2.233", "H 3.206 -2.951 -1.212", "H 2.023 -2.875 -0.202", "H -1.856 -1.721 -0.631", "H 0.431 -3.386 1.345"], "saddle 3": ["O 1.346 -0.223 -2.073", "Ge -0.286 -0.926 -2.484", "Ge -1.591 0.978 -3.271", "Ge -3.104 0.030 0.464", "O 0.631 -3.118 0.488", "C 0.755 0.106 1.725", "N 1.169 1.532 1.518", "C 2.525 1.569 0.882", "C 1.217 2.238 2.839", "C 0.176 2.213 0.624", "O -2.645 -3.735 -1.499", "O 2.885 -2.007 -0.560", "O -0.983 -1.673 -1.020", "H 1.910 -0.861 -1.576", "H -0.050 -2.057 -3.516", "H -1.140 1.379 -4.691", "H -1.400 2.186 -2.336", "H -3.088 0.615 -3.317", "H -4.583 -0.503 0.385", "H -3.309 1.521 0.014", "H -2.946 0.214 2.018", "H -0.007 -2.589 -0.086", "H 1.493 -0.381 2.372", "H -0.236 0.096 2.194", "H 0.716 -0.387 0.750", "H 2.817 2.618 0.747", "H 2.468 1.060 -0.086", "H 3.233 1.057 1.543", "H 1.949 1.731 3.478", "H 0.220 2.197 3.293", "H 1.516 3.279 2.666", "H 0.504 3.247 0.465", "H 0.135 1.673 -0.328", "H -0.804 2.192 1.112", "H -2.031 -2.964 -1.340", "H -3.522 -3.393 -1.271", "H 2.121 -2.462 -0.121", "H 3.305 -1.490 0.144", "H -1.858 -0.921 -0.386", "H 0.493 -4.043 0.238"], "the products' complex": ["O -2.212 -0.199 0.701", "Ge -1.429 1.097 1.596", "Ge 0.158 0.259 3.259", "Ge 3.169 2.246 1.152", "O -3.073 0.512 -1.677", "C -0.145 -1.429 -2.130", "N 1.131 -0.673 -1.908", "C 2.130 -1.057 -2.957", "C 1.676 -1.004 -0.552", "C 0.860 0.799 -1.990", "O -4.574 -0.954 1.623", "O -2.730 2.029 2.519", "O -1.276 -2.606 1.209", "H -3.103 1.491 3.234", "H -0.913 2.205 0.650", "H -0.612 -0.549 4.326", "H 1.224 -0.660 2.634", "H 0.877 1.425 3.968", "H 3.783 2.367 -0.255", "H 1.639 2.222 1.044", "H 3.611 3.449 2.005", "H -2.745 0.248 -0.758", "H -0.536 -1.167 -3.120", "H 0.073 -2.502 -2.074", "H -0.856 -1.141 -1.349", "H 3.053 -0.491 -2.781", "H 2.320 -2.134 -2.879", "H 1.713 -0.812 -3.941", "H 2.621 -0.466 -0.416", "H 0.948 -0.689 0.203", "H 1.840 -2.086 -0.495", "H 1.800 1.335 -1.819", "H 0.128 1.061 -1.218", "H 0.463 1.024 -2.986", "H -3.679 -0.640 1.287", "H -5.132 -0.164 1.605", "H -3.916 0.961 -1.516", "H -1.609 -1.675 1.006", "H -0.335 -2.581 0.987", "H 3.659 0.945 1.810"]}, "notes_on_the_results": {"doubts": ["For saddle 2: the surface is so flat that the vibrations don't confirm it as a saddle."]}, "run_times": ["search by a learned potential (OrbMol-v2) plus a model of solvation (40 atoms): 973 s on 32 vCPUs (AMD EPYC).", "convergence of saddles, with the descents to their ends, by B3LYP-D4 in C-PCM water, in PySCF, 4 runs (40 atoms): 2,042 to 6,729 s each on 16 vCPUs (AMD EPYC, Intel Xeon).", "relaxation of the lowest candidates by B3LYP-D4 in C-PCM water, in PySCF, 4 runs (40 atoms): 1,248 to 1,691 s each on 16 vCPUs (AMD EPYC).", "vibrations by B3LYP-D4 in C-PCM water, in PySCF, 16 runs (40 atoms): 1,129 to 2,119 s each on 32 vCPUs (AMD EPYC, Intel Xeon).", "def2-TZVPD single points in PySCF, in four functionals in SMD water, and in ωB97M-V also in C-PCM and a vacuum, 9 runs (40 atoms): 1,677 to 2,389 s each on 8 vCPUs (AMD EPYC, Intel Xeon).", "search by a learned potential (OrbMol-v2) plus a model of solvation, 2 runs (12 to 28 atoms): 18 to 2,044 s each on 16 vCPUs (AMD EPYC).", "relaxation of the lowest candidates by B3LYP-D4 in C-PCM water, in PySCF, 4 runs (3 to 12 atoms): 17 to 159 s each on 4 vCPUs (AMD EPYC).", "vibrations by B3LYP-D4 in C-PCM water, in PySCF, 2 runs (12 to 28 atoms): 214 to 659 s each on 16 vCPUs (AMD EPYC).", "relaxation of the lowest candidates by B3LYP-D4 in C-PCM water, in PySCF (28 atoms): 419 s on 8 vCPUs (AMD EPYC).", "search by a learned potential (OrbMol-v2) plus a model of solvation, 3 runs (3 to 10 atoms): 10 to 240 s each on 4 vCPUs (AMD EPYC).", "vibrations by B3LYP-D4 in C-PCM water, in PySCF, 3 runs (3 to 10 atoms): 7 to 172 s each on 4 vCPUs (AMD EPYC).", "def2-TZVPD single points in PySCF, in four functionals in SMD water, and in ωB97M-V also in C-PCM and a vacuum, 5 runs (3 to 28 atoms): 18 to 758 s each on 4 vCPUs (AMD EPYC)."]}